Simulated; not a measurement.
{"material": "amorphous Co₄₂Fe₂₇Ta₁₈Ni₁₃", "nominal_atomic_percent": {"Co": 42.0, "Fe": 27.0, "Ni": 13.0, "Ta": 18.0}, "how_its_cells_were_made": "The learned potential PET-OMat-S 1.0 cooled 4 melts of about 100 atoms (starting temperature 1900 to 2000 K) at 15 to 47 K/ps, with its pressure corrected to DFT's, to 45% of their starting temperature, and then to 300 K in a few ps. VASP, in r²SCAN at one k-point, with collinear spin from a ferromagnetic start, then relaxed each glass's atoms and volume at 0 K. So fast a quench leaves more disorder than a real glass has, and the composition may really crystallise or unmix.", "cell": "Number 3 of 4. One cell's values scatter about the glass's.", "atoms_in_the_cell": {"Co": 42, "Fe": 27, "Ni": 13, "Ta": 18}, "structure": {"method": "A learned potential's quench, relaxed in r²SCAN by VASP.", "cubic_cell_side_angstrom": 10.743, "positions_angstrom": {"Co": [[2.38, 7.11, 3.39], [4.73, 1.13, 0.67], [2.18, 5.19, 2.17], [1.18, 3.81, 9.16], [3.41, 6.37, 5.54], [1.82, 0.36, 3.41], [5.93, 6.73, 5.33], [6.51, 2.55, 6.28], [10.56, 8.54, 9.28], [1.37, 5.18, 4.48], [6.52, 6.62, 9.23], [2.92, 1.62, 5.39], [8.28, 6.82, 5.1], [2.29, 8.64, 5.16], [7.68, 6.42, 0.64], [2.33, 8.68, 9.34], [3.87, 9.17, 0.39], [7.97, 0.72, 0.84], [0.27, 6.45, 2.62], [2.99, 9.28, 2.52], [7.56, 8.81, 1.53], [8.77, 3.32, 6.25], [4.27, 2.77, 7.17], [4.13, 6.53, 1.62], [6.53, 6.95, 2.92], [2.23, 1.76, 7.79], [1.02, 1.61, 10.04], [9.01, 8.14, 3.22], [7.32, 7.99, 7.17], [0.84, 8.57, 7.06], [6.1, 10.36, 10.5], [4.14, 1.23, 3.01], [1.16, 5.82, 6.82], [4.19, 3.4, 1.61], [8.44, 3.47, 1.47], [4.37, 5.27, 3.68], [5.77, 7.78, 0.43], [4.76, 0.56, 6.6], [5.06, 6.58, 7.51], [10.71, 4.0, 2.8], [1.89, 7.36, 0.78], [0.18, 7.23, 4.9]], "Fe": [[6.75, 8.85, 4.58], [7.81, 0.75, 9.19], [6.22, 4.57, 2.27], [9.85, 0.03, 10.17], [9.43, 9.95, 7.76], [3.11, 4.93, 8.02], [2.95, 10.06, 7.21], [3.87, 10.28, 4.63], [7.46, 5.45, 7.1], [0.64, 8.85, 3.12], [4.5, 7.91, 3.79], [8.98, 6.68, 9.28], [7.03, 4.77, 4.64], [1.01, 10.5, 8.6], [0.06, 2.56, 4.64], [4.8, 8.65, 6.17], [3.96, 6.91, 9.71], [5.6, 4.27, 8.55], [5.46, 1.32, 8.71], [5.05, 2.98, 4.27], [2.87, 3.97, 5.71], [9.81, 5.03, 5.26], [2.9, 7.51, 7.45], [2.7, 5.18, 10.61], [9.73, 7.11, 7.14], [1.04, 6.52, 9.13], [5.15, 4.66, 6.12]], "Ni": [[6.35, 1.92, 2.35], [7.64, 2.89, 8.28], [8.9, 0.96, 5.69], [1.56, 3.35, 0.87], [7.86, 4.65, 9.89], [2.54, 1.25, 1.23], [9.77, 9.99, 1.71], [5.37, 5.1, 0.04], [6.11, 0.78, 4.57], [9.36, 2.62, 10.09], [10.27, 0.38, 3.81], [3.23, 0.26, 9.6], [0.77, 3.38, 6.64]], "Ta": [[8.0, 10.73, 3.25], [9.99, 7.74, 0.8], [0.87, 0.21, 5.9], [1.33, 9.99, 0.58], [7.09, 10.55, 6.93], [10.06, 1.69, 7.92], [6.53, 2.71, 10.72], [5.47, 9.97, 2.29], [9.8, 4.61, 8.14], [10.41, 1.78, 1.62], [8.72, 5.6, 2.79], [9.34, 9.14, 5.41], [5.0, 9.12, 8.67], [3.52, 2.81, 9.89], [10.36, 4.87, 0.36], [7.85, 8.85, 9.63], [2.3, 2.92, 3.27], [8.25, 2.75, 3.83]]}}, "density": {"method": "The volume that VASP's r²SCAN gave after the learned potential's quench.", "known_error": "Against 31 measured amorphous metals it was 3% high on average, and its root-mean-square error in a change was 9%.", "g_per_cm3": 10.7}}